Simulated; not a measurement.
{"formula": "SrPtZn4", "space_group": "P-6m2", "property": "Bader charges", "method": {"name": "r²SCAN, with Bader's analysis of the density", "program": "our DFT code", "known_error": "In our tests on over 100 crystals, our DFT code's and VASP's mean charges of an element differed by 0.01 e in the median, and by about 0.3 e at most, in perchlorates, where our DFT code's match a calculation with all the electrons."}, "notes": ["A Bader charge is not an oxidation state: in a salt it's usually smaller, and in an alloy it also counts how the atoms share the space.", "Our own script averages the atoms' charges, and gives any maximum of the density on a bond between two like atoms of a non-metal or metalloid to those atoms.", "Electrons between the atoms, as in an electride, count as an atom's unless the density has a maximum there.", "The values leave out spin–orbit coupling."], "values": {"mean_charges_e": {"Sr": 1.35, "Pt": -1.27, "Zn": -0.02}, "mean_basin_volumes_Å3": {"Sr": 18.4, "Pt": 24.3, "Zn": 16.8}}, "structure": {"cell": {"a": 5.477, "c": 4.225}, "sites": [["Sr", "1a", 0, 0, 0], ["Pt", "1c", "1/3", "2/3", 0], ["Zn", "1e", "2/3", "1/3", 0], ["Zn", "3k", 0.4988, 0.5012, 0.5]], "relaxed_in": "r²SCAN", "starting_structure": "a calculated one, made by putting other elements into a structure from the Materials Project or the Crystallography Open Database and relaxing it with the learned potential PET-OMat"}, "ground_state": {"method": "r²SCAN", "program": "our DFT code", "energy_above_hull_meV_per_atom": 44, "magnetic_order": "none"}, "run_times": {"this_property": ["Our DFT code, r²SCAN single point with Bader charges (6 atoms, 972 k-points): 22 s on 4 vCPUs (AMD EPYC)."]}}